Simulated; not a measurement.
{"formula": "Mg2CdSe3", "space_group": "Cc", "property": "point defect", "of": {"defect": "In on Cd's site"}, "method": {"name": "HSE06 supercell at one k-point, with the atoms held where r²SCAN+rVV10 left them after a search in PBEsol, and corrected for its size", "program": "VASP 6.6.1, with our DFT code for the band gap and the permittivities, and pydefect 0.10.1 for the correction"}, "notes": ["Charges from +1 to −1 were calculated, in a supercell of 48 atoms whose images lie 11.2 Å apart. There, at one mean-value k-point, away from Γ, VASP relaxed nine defect structures with PBEsol, and then, with r²SCAN+rVV10, the best at each charge that the defect held. A relaxation stops, often at its first step in the second functional, once it is predicted to gain under 4 meV more in the first or 8 meV in the second, and that gain is counted. One that runs out of steps may have up to 50 meV left. The size correction (after Kumagai and Oba) uses a static permittivity of 7.5.", "Only the nearest neighbours are listed, so longer bonds may be left out.", "The remaining notes are on the crystal's structure and ground state.", "The gap in r²SCAN+rVV10 is typically 20 to 30% too narrow, by our tests."], "caution": "Some of these results are doubtful; see the notes after them.", "values": {"host_band_gap_eV": 2.88, "stable_charges": [1, 0], "further_charges_may_be_stable": true, "transition_levels": [{"charges": "+1/0", "above_valence_band_eV": null, "below_conduction_band_eV": null}]}, "structure": {"cell": {"a": 7.327, "b": 12.691, "c": 7.33, "beta": 109.48}, "sites": [["Mg", "4a", 0, 0.0828, 0], ["Mg", "4a", 0.0017, 0.2488, 0.5], ["Cd", "4a", 0.0019, 0.415, 0.001], ["Se", "4a", 0.3707, 0.0874, 0.1184], ["Se", "4a", 0.373, 0.2552, 0.6287], ["Se", "4a", 0.385, 0.4168, 0.129]], "relaxed_in": "r²SCAN+rVV10", "starting_structure": "a calculated one from the Alexandria database"}, "ground_state": {"method": "r²SCAN+rVV10", "program": "our DFT code", "energy_above_hull_meV_per_atom": 17, "magnetic_order": "none"}, "notes_on_the_results": {"notes": ["VASP then ran HSE06 on four of the defect's structures and on the perfect cell, with the atoms held. Those are the states that were stable in r²SCAN or might become so, and the hybrid hasn't tested any other charge. The valence-band top is the perfect cell's highest level, moved by r²SCAN's step from its k-point to the true top, and the gap of 2.9 eV is HSE06's by our DFT code.", "As the Fermi level rises through the gap, the defect's charge goes from +1 to 0. (+1/0) isn't settled: at a charge of 0, the study in r²SCAN, with self-interaction taken out, traps its electron, and the hybrid binds it less than that study does, and by under 0.6 eV if at all, on a structure from that study. Whatever that state's energy, the charges +1 and −1 cross 2.86 eV above the valence-band top and 0.03 eV below the conduction-band bottom, so the donor level is at least that deep. It isn't known whether the defect can turn negative.", "Counting from the valence-band top, the study from r²SCAN+rVV10's energies, in the same gap, has (+1/0) at 2.34 eV. That study's energy at a charge of 0 isn't plain r²SCAN's, whose self-interaction tends to spread a carrier. The trapped electron's energy is taken from its orbital, as calculated in the same structure without that carrier. Not all of that study's levels are settled.", "At a charge of +1, it has 4 Se at 2.59 Å, where Cd had 4 Se at 2.65 Å.", "With self-interaction taken out, the study in r²SCAN traps an electron 0.55 eV from the conduction-band bottom, at a charge of 0. Methods can differ by half an eV or more on such a carrier, even on one structure.", "These further numbers aren't settled. A state at a charge of 0 isn't counted, since a carrier is bound less than in r²SCAN with its self-interaction taken out. If it is counted, then by HSE06's own states, at +1, 0 and −1, (+1/0) lies 0.09 eV below the conduction-band bottom.", "No starting structure put a second electron into the first one's distortion, so a state with two may lie lower than any here, which would deepen its level or add one.", "HSE06 often makes so wide a gap too narrow, by a few tenths of an eV or, in the widest, by over 2 eV, so levels may lie further from one edge or both than is given, and one just inside the true gap may be missed."], "on_the_method": {"known_error": "Twenty donors' levels were 0.13 eV from measured ones on average, but the eight deeper than 0.1 eV were 0.3 off and the worst 1.2."}}, "run_times": {"this_property": ["Our DFT code, r²SCAN single point, 2 runs (12 atoms): 19 s (36 k-points) and 56 s (5×5×5 k-mesh) on 4 vCPUs (Intel Xeon).", "Our DFT code, r²SCAN single point with band energies, 2 runs (12 atoms, 36 k-points): 28 s (bands at 13 k-points) and 73 s (bands at 78 k-points) on 4 vCPUs (Intel Xeon).", "Our DFT code, HSE06 single point with band energies (12 atoms, 36 k-points, bands at 1 k-point): 2.1 min on 16 vCPUs (AMD EPYC).", "Our DFT code, r²SCAN single point with band energies (12 atoms, 4×4×4 k-mesh, bands at 4 k-points): 20 s on 4 vCPUs (AMD EPYC).", "Our DFT code, r²SCAN DFPT Γ-point phonons, permittivity and Born charges with their ground state (12 atoms, 60 k-points, further k-points of its own for the field's response): 1.8 min on 16 vCPUs (AMD EPYC).", "pydefect, finite-size charge corrections, 14 runs: 1 to 3 s each on 4 vCPUs (AMD EPYC), summing to 31 s.", "Its runs, timed or not, include those on the perfect crystal, and the semilocal search for the defect's structures."]}}